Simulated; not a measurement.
{"formula": "Sr3Au8", "space_group": "Immm", "property": "Mössbauer parameters", "of": {"nucleus": "197Au"}, "method": {"name": "r²SCAN", "program": "dft", "known_error": "Those of linear gold(I) were 11 to 38% too small, and those of square-planar gold(III) up to 1.9 mm/s off, most of all where the measured one is near zero."}, "notes": ["Spin–orbit coupling is left out, which can move the gradients at and beside Au. In our tests it moved some heavy elements' by next to nothing, and Bi's in Bi₂Se₃ by over half.", "Where the asymmetry is near 1, the signs and Vzz's axis say little.", "The line was fitted to shifts from −1.47 to +2.45 mm/s, so one outside that range may be further off."], "caution": "Some of these results are doubtful; see the notes after them.", "values": {"sites": {"Au1": {"isomer_shift_mm_per_s": null, "quadrupole_splitting_mm_per_s": -0.71, "Vzz_1e21_V_per_m2": -6.4, "asymmetry": 0.57, "Vzz_axis": "along b"}, "Au2": {"isomer_shift_mm_per_s": null, "quadrupole_splitting_mm_per_s": 2.83, "Vzz_1e21_V_per_m2": 26.4, "asymmetry": 0.26, "Vzz_axis": "along a"}, "Au3": {"isomer_shift_mm_per_s": null, "quadrupole_splitting_mm_per_s": 3.74, "Vzz_1e21_V_per_m2": 32.0, "asymmetry": 0.8, "Vzz_axis": "along a"}, "Au4": {"isomer_shift_mm_per_s": null, "quadrupole_splitting_mm_per_s": 2.58, "Vzz_1e21_V_per_m2": 21.1, "asymmetry": 0.99}}}, "structure": {"cell": {"a": 3.984, "b": 4.59, "c": 29.176}, "sites": [["Sr", "2a", 0, 0, 0], ["Sr", "4j", 0.5, 0, 0.354], ["Au", "4i", 0, 0, 0.2572], ["Au", "4i", 0, 0, 0.4531], ["Au", "4j", 0.5, 0, 0.0966], ["Au", "4j", 0.5, 0, 0.1887]], "relaxed_in": "r²SCAN", "starting_structure": "a calculated one from the Alexandria database"}, "ground_state": {"method": "r²SCAN", "program": "dft", "energy_above_hull_meV_per_atom": 32, "magnetic_order": "none"}, "notes_on_the_results": {"notes": ["The parameters are for atoms at rest. Velocities are for the γ ray of 77.3 keV. The splitting has the sign of eQVzz, for the ground level's tabulated quadrupole moment Q of +547 mb (Stone, IAEA, INDC(NDS)-0833, 2021). A site's number counts its element's sites in the structure's order.", "At Au1 the isomer shift comes out as +1.78 mm/s.", "At Au1, a coarser mesh of k-points changes the quadrupole splitting by 0.05 mm/s.", "At Au2 the isomer shift comes out as +4.96 mm/s.", "At Au3 the isomer shift comes out as +4.56 mm/s.", "At Au4 the isomer shift comes out as +3.88 mm/s.", "At Au4 the asymmetry is so near 1 that the quadrupole splitting and Vzz have no sign.", "By Löwdin's projections in the DFT code, Au2's d orbitals hold 9.75 electrons, and dxy + dx²−y² − (dxz + dyz)/2 − dz² is −0.02, with z along the axis of Vzz; Au3's d orbitals hold 9.74 electrons, and dxy + dx²−y² − (dxz + dyz)/2 − dz² is −0.03, with z along the axis of Vzz; Au4's d orbitals hold 9.73 electrons, and dxy + dx²−y² − (dxz + dyz)/2 − dz² is −0.02, with z along the axis of Vzz. These counts move charge from anions to cations, so they compare only between sites with like neighbours, and to about 0.03 electron. A positive imbalance makes Vzz more positive, but uneven p orbitals, which aren't counted, often outweigh it.", "The isomer shift is against a source in Pt, from the density at the nucleus by a straight line that is fitted to the measured shifts of 12 sites. It misses those by nearly a fifth of their range, so the shift isn't given as a value."]}, "run_times": {"this_property": ["r²SCAN single point with electric field gradients (11 atoms, 880 k-points): 2.0 min on 4 vCPUs (Intel Xeon).", "r²SCAN single point with electric field gradients on a coarser k-mesh as a check (11 atoms, 392 k-points): 58 s on 4 vCPUs (Intel Xeon).", "r²SCAN single point (11 atoms, 392 k-points): 24 s on 16 vCPUs (AMD EPYC).", "Together these used 18 vCPU-minutes."]}}